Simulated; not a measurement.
{"material": "amorphous SiO₂/largely crystalline HfO₂ with an oxide layer of 50% Mo and 50% Pr", "family": "dipole layers between amorphous silica and largely crystalline hafnia", "design": {"dopant": "Pr", "codopant": "Mo", "share": 50}, "added_cations_1e14_per_cm2": {"Mo": 3.63, "Pr": 3.63}, "method": "Learned potentials made this structure. NEP89 quenched the two films, and PET-MAD relaxed them, and then, with every mass set to 25 u, melted the middle of the stack at 5000 K, held it at 3200 K for 4.5 ps, cooled it to 1400 K in 9 ps and then to 100 K, and relaxed it. r²SCAN in our DFT code at 500 eV (PAW, Γ point, dipole correction) then relaxed it for up to 12 steps, towards 0.12 eV/Å. Atoms tagged 0 stayed where the potentials put them, and those tagged 2 moved as one body. The undoped stacks' and crystalline oxides' values were calculated beforehand in our DFT code, with the same PAW files. A threshold shift is the vacuum step of a blank, which is the same stack with a layer of HfO₂, less this stack's. The learned potential is poor for open 4f shells, so it melted La in place of Pr, and only the DFT relaxation tells the two apart. There Pr is trivalent, with its 4f electrons held in the core, so their levels are left out of the gap.", "check_against_measurements": "This method missed its check: for six elements, differences between mean shifts were 0.32 V off, where 0.25 was allowed and predicting no change gives 0.44. That supports a large change's direction, and not its size. The other quantities are unchecked. No measured shift was compared for Mo. No measured shift was compared for Pr.", "limits": "There is no silicon channel, gate metal or fixed charge, and the layer was put at the interface by hand. The potentials have no explicit long-range electrostatics. PET-MAD's energies favour large dipoles more than r²SCAN's do, so it probably exaggerates differences between layers. The slab's free faces can set its gap. The melt's height is fixed by an assumed volume for each oxide, which the added thickness mostly repeats.", "note": "This is one small glass. Its step scatters from glass to glass by 0.6 to 1.2 V, depending on the layer, so only the mean of many is a prediction. A state's shares are as our DFT code divides it among the atoms, and another division would give other shares.", "caution": "Some of these results are doubtful; see the notes after them.", "zero_of_the_shifts": "The blank only adds HfO₂ to HfO₂, which should shift nothing, yet its vacuum step lies 0.26 ± 0.05 V from that of the stack with no layer, for an unknown cause. So the zero of these shifts is unsure by about that much, and those from the blank were mostly more negative than the measured ones.", "threshold_shift_of_all_cells_V": {"mean": -0.447, "standard_error": 0.077, "cells": 127, "mean_from_the_stack_with_no_layer": -0.185}, "r2SCAN": {"vacuum_step_hafnia_less_silica_eV": 1.65, "slab_gap_eV": 1.673, "highest_filled_state_shares": {"O": 0.95, "Si": 0.0, "Hf": 0.05, "Pr": 0.0, "Mo": 0.0}, "lowest_empty_state_shares": {"O": 0.38, "Si": 0.0, "Hf": 0.02, "Pr": 0.02, "Mo": 0.58}, "threshold_shift_V": -3.143, "largest_force_left_eV_per_angstrom": 0.089, "dopants": {"Mo": {"effective_coordination_number": 3.95, "oxygen_bond_angstrom": 1.775, "share_of_its_oxygens_on_Si": 0.0, "share_of_its_oxygens_on_Hf": 0.25}, "Pr": {"effective_coordination_number": 6.26, "oxygen_bond_angstrom": 2.422, "share_of_its_oxygens_on_Si": 0.0, "share_of_its_oxygens_on_Hf": 0.58}}, "Si_O_Si_bridges": 48, "oxygens_on_one_Si": 0, "O_O_bonds": 0}, "HSE06_on_that_structure": {"vacuum_step_hafnia_less_silica_eV": 1.69, "slab_gap_eV": 2.732}, "structure_from_the_learned_potentials": {"cell_angstrom": [10.5, 10.5, 30.0], "elements": "O Si Si O O Si Si O O Si O O Si O O O O O Si O O O O O O O O O Si O O Si O O O Si Si O O O Si O O O Si O O Si O O Si Si Si O Si O O O O Si O O Si Si Si O Si Si O O O O Hf Hf O Hf Hf O O O Hf Hf O O O O O O O O O O Hf O O O Hf Hf Hf O O O O O O Hf O Hf O O O O O O O O O Hf Hf Hf O O O Hf O O O Hf O O Hf Hf Hf O O Hf O O Hf O O Hf O Hf O Pr O O Mo O O O O O O O O Mo Pr O Mo Pr O O Mo O O Pr O O", "tags": "10001011111010010011000010101010111011110000100001011100011010100010011012111211221212221212222112122111222112121122222121111112121121222211112211111111111111111111111111", "positions_angstrom": [[10.263, 0.068, 9.882], [2.773, 7.508, 5.975], [5.548, 6.995, 6.779], [3.584, 1.217, 7.72], [2.572, 1.379, 10.075], [3.217, 6.475, 8.486], [10.367, 5.018, 10.486], [2.835, 2.854, 12.183], [4.428, 10.091, 9.849], [4.61, 9.78, 11.449], [8.259, 2.536, 9.073], [2.497, 7.604, 7.575], [2.446, 1.347, 11.695], [8.548, 8.969, 5.817], [0.393, 4.509, 6.554], [10.246, 8.932, 12.033], [6.854, 7.806, 7.291], [10.115, 5.268, 8.917], [3.945, 1.047, 9.259], [4.446, 8.191, 11.784], [9.142, 8.653, 8.388], [6.147, 5.694, 6.018], [2.276, 0.732, 5.588], [8.913, 0.657, 7.355], [1.36, 4.482, 10.81], [10.33, 0.14, 5.21], [0.918, 0.898, 12.095], [8.212, 4.478, 7.261], [10.213, 10.492, 11.501], [4.796, 1.503, 5.438], [9.192, 4.036, 11.027], [2.027, 4.667, 6.508], [3.05, 6.811, 10.027], [8.701, 0.263, 12.036], [5.144, 2.072, 9.672], [0.05, 9.358, 8.808], [5.301, 3.682, 9.433], [3.508, 0.213, 12.223], [6.137, 10.202, 11.911], [1.919, 7.648, 12.155], [6.69, 4.342, 6.718], [7.545, 0.778, 5.094], [4.416, 7.71, 5.823], [2.776, 3.269, 6.098], [7.313, 0.619, 11.246], [5.593, 3.934, 7.861], [2.401, 5.958, 5.54], [9.656, 5.201, 7.37], [9.346, 6.672, 6.759], [7.269, 2.207, 11.447], [8.824, 0.057, 5.822], [2.889, 4.258, 11.344], [0.587, 7.77, 11.264], [0.847, 8.29, 9.752], [1.202, 10.078, 5.915], [2.55, 5.073, 7.996], [4.798, 6.534, 8.14], [10.186, 6.434, 11.276], [3.931, 4.228, 10.086], [6.364, 1.635, 5.851], [6.608, 4.304, 10.193], [6.475, 1.238, 7.433], [7.871, 3.318, 10.446], [3.366, 1.736, 6.205], [7.773, 1.135, 8.417], [0.888, 9.844, 7.506], [3.309, 7.041, 11.596], [8.456, 7.984, 7.083], [6.737, 3.186, 5.606], [3.447, 5.539, 12.216], [7.422, 0.182, 9.684], [1.851, 8.677, 5.322], [4.562, 3.087, 20.718], [4.55, 2.142, 24.48], [0.855, 4.405, 19.238], [8.077, 3.151, 20.73], [1.088, 8.374, 20.75], [2.799, 0.994, 24.904], [3.503, 7.324, 15.704], [1.031, 1.801, 19.213], [2.797, 10.06, 23.377], [6.303, 10.058, 23.375], [8.557, 2.04, 18.976], [4.55, 3.395, 22.898], [1.826, 2.671, 16.49], [6.302, 8.685, 24.845], [9.8, 8.684, 24.856], [8.061, 8.647, 22.894], [6.302, 9.734, 21.172], [2.798, 6.246, 24.905], [2.767, 1.996, 21.152], [4.55, 0.67, 23.089], [9.798, 4.804, 23.381], [8.05, 5.923, 23.085], [6.301, 0.993, 24.903], [2.765, 9.785, 21.294], [8.018, 8.513, 20.732], [4.55, 7.393, 24.477], [2.902, 5.795, 19.528], [1.042, 8.647, 22.894], [8.052, 3.397, 22.896], [9.804, 9.784, 21.278], [6.348, 7.249, 20.97], [10.028, 0.654, 17.279], [1.049, 0.674, 23.088], [2.796, 4.806, 23.383], [4.548, 5.92, 23.09], [1.04, 3.14, 20.83], [6.327, 4.565, 21.247], [6.301, 3.435, 24.851], [2.759, 4.544, 21.158], [8.052, 0.674, 23.085], [4.566, 6.999, 19.188], [9.79, 7.316, 20.898], [1.049, 3.395, 22.901], [2.796, 8.686, 24.845], [6.3, 6.245, 24.904], [8.052, 2.14, 24.479], [6.3, 4.807, 23.38], [6.27, 5.793, 19.61], [4.551, 8.645, 22.894], [2.709, 5.336, 17.422], [1.151, 6.952, 19.086], [8.298, 6.948, 16.904], [9.945, 8.324, 17.407], [8.257, 9.826, 19.213], [9.799, 4.571, 21.236], [8.051, 7.393, 24.476], [1.066, 9.785, 19.313], [9.796, 3.432, 24.855], [9.863, 0.552, 19.669], [2.742, 0.58, 19.69], [1.046, 7.394, 24.478], [2.813, 7.267, 20.986], [9.797, 6.241, 24.906], [9.8, 10.055, 23.379], [9.8, 0.99, 24.906], [1.047, 5.921, 23.09], [4.564, 8.438, 20.745], [8.048, 4.61, 19.277], [6.354, 2.088, 20.681], [9.825, 5.822, 19.563], [2.8, 3.435, 24.856], [1.049, 2.14, 24.483], [7.857, 8.909, 16.23], [6.205, 0.56, 18.857], [5.198, 9.248, 16.74], [0.261, 9.326, 15.136], [2.73, 4.119, 16.027], [8.532, 3.158, 15.643], [9.023, 6.958, 15.004], [1.619, 5.075, 15.0], [9.787, 5.642, 17.378], [9.81, 1.993, 21.147], [6.47, 1.421, 16.623], [6.288, 6.501, 16.827], [7.997, 7.09, 18.992], [7.46, 1.797, 15.238], [10.123, 3.172, 17.46], [4.218, 1.848, 19.1], [5.191, 7.747, 15.948], [1.178, 6.958, 16.401], [4.254, 3.809, 15.343], [4.635, 4.523, 19.305], [9.579, 9.744, 16.343], [5.933, 7.942, 14.329], [4.26, 9.736, 19.256], [8.112, 8.497, 13.77], [6.448, 2.101, 13.917], [8.558, 0.307, 14.866]]}, "structure_after_r2SCAN": {"cell_angstrom": [10.5, 10.5, 30.0], "elements": "O Si Si O O Si Si O O Si O O Si O O O O O Si O O O O O O O O O Si O O Si O O O Si Si O O O Si O O O Si O O Si O O Si Si Si O Si O O O O Si O O Si Si Si O Si Si O O O O Hf Hf O Hf Hf O O O Hf Hf O O O O O O O O O O Hf O O O Hf Hf Hf O O O O O O Hf O Hf O O O O O O O O O Hf Hf Hf O O O Hf O O O Hf O O Hf Hf Hf O O Hf O O Hf O O Hf O Hf O Pr O O Mo O O O O O O O O Mo Pr O Mo Pr O O Mo O O Pr O O", "tags": "10001011111010010011000010101010111011110000100001011100011010100010011012111211221212221212222112122111222112121122222121111112121121222211112211111111111111111111111111", "positions_angstrom": [[10.259, 0.076, 9.863], [2.773, 7.508, 5.975], [5.548, 6.995, 6.779], [3.584, 1.217, 7.72], [2.559, 1.408, 10.068], [3.217, 6.475, 8.486], [10.368, 5.027, 10.496], [2.848, 2.869, 12.176], [4.397, 10.089, 9.842], [4.592, 9.792, 11.455], [8.251, 2.535, 9.075], [2.497, 7.604, 7.575], [2.433, 1.37, 11.695], [8.548, 8.969, 5.817], [0.393, 4.509, 6.554], [10.288, 8.98, 12.043], [6.854, 7.806, 7.291], [10.115, 5.268, 8.917], [3.93, 1.051, 9.27], [4.45, 8.203, 11.786], [9.142, 8.653, 8.388], [6.147, 5.694, 6.018], [2.276, 0.732, 5.588], [8.913, 0.657, 7.355], [1.363, 4.488, 10.794], [10.33, 0.14, 5.21], [0.894, 0.961, 12.067], [8.212, 4.478, 7.261], [10.21, 10.526, 11.489], [4.796, 1.503, 5.438], [9.194, 4.035, 11.017], [2.027, 4.667, 6.508], [3.064, 6.819, 10.02], [8.703, 0.286, 12.027], [5.136, 2.073, 9.661], [0.05, 9.358, 8.808], [5.299, 3.681, 9.441], [3.473, 0.218, 12.207], [6.097, 10.258, 11.892], [1.93, 7.664, 12.129], [6.69, 4.342, 6.718], [7.545, 0.778, 5.094], [4.416, 7.71, 5.823], [2.776, 3.269, 6.098], [7.304, 0.617, 11.251], [5.593, 3.934, 7.861], [2.401, 5.958, 5.54], [9.656, 5.201, 7.37], [9.346, 6.672, 6.759], [7.229, 2.204, 11.435], [8.824, 0.057, 5.822], [2.89, 4.269, 11.342], [0.586, 7.79, 11.273], [0.843, 8.294, 9.747], [1.202, 10.078, 5.915], [2.55, 5.073, 7.996], [4.798, 6.534, 8.14], [10.196, 6.45, 11.261], [3.927, 4.233, 10.072], [6.364, 1.635, 5.851], [6.61, 4.306, 10.179], [6.475, 1.238, 7.433], [7.865, 3.316, 10.464], [3.366, 1.736, 6.205], [7.773, 1.135, 8.417], [0.888, 9.844, 7.506], [3.32, 7.049, 11.6], [8.456, 7.984, 7.083], [6.737, 3.186, 5.606], [3.454, 5.545, 12.2], [7.429, 0.179, 9.679], [1.851, 8.677, 5.322], [5.244, 3.562, 21.09], [5.234, 2.617, 24.85], [1.527, 4.902, 19.604], [8.763, 3.626, 21.11], [1.779, 8.873, 21.132], [3.483, 1.469, 25.274], [4.128, 8.249, 16.508], [1.698, 2.296, 19.535], [3.481, 10.534, 23.747], [6.986, 10.533, 23.745], [9.238, 2.51, 19.338], [5.234, 3.87, 23.268], [2.349, 3.35, 16.661], [6.986, 9.16, 25.215], [10.484, 9.159, 25.226], [8.745, 9.122, 23.264], [6.987, 10.228, 21.514], [3.481, 6.721, 25.275], [3.44, 2.469, 21.506], [5.234, 1.145, 23.459], [10.481, 5.279, 23.751], [8.733, 6.398, 23.455], [6.985, 1.468, 25.273], [3.442, 10.268, 21.646], [8.695, 9.004, 21.109], [5.233, 7.868, 24.847], [3.616, 6.28, 19.936], [1.725, 9.122, 23.264], [8.736, 3.872, 23.266], [10.499, 10.269, 21.632], [7.043, 7.732, 21.375], [10.699, 1.163, 17.498], [1.733, 1.149, 23.458], [3.48, 5.281, 23.753], [5.232, 6.395, 23.46], [1.72, 3.617, 21.197], [7.03, 5.036, 21.618], [6.985, 3.91, 25.221], [3.44, 5.011, 21.525], [8.736, 1.148, 23.455], [5.267, 7.501, 19.586], [10.481, 7.806, 21.253], [1.732, 3.87, 23.271], [3.479, 9.161, 25.215], [6.983, 6.72, 25.274], [8.736, 2.615, 24.849], [6.983, 5.282, 23.75], [6.967, 6.289, 20.019], [5.234, 9.12, 23.264], [3.457, 5.826, 17.807], [1.855, 7.451, 19.45], [8.969, 7.455, 17.269], [10.551, 8.833, 17.765], [8.932, 10.305, 19.576], [10.475, 5.049, 21.599], [8.735, 7.868, 24.846], [1.754, 10.262, 19.652], [10.479, 3.907, 25.225], [10.542, 1.018, 20.023], [3.434, 1.072, 20.04], [1.73, 7.868, 24.848], [3.496, 7.747, 21.365], [10.48, 6.716, 25.276], [10.484, 10.53, 23.749], [10.483, 1.464, 25.276], [1.731, 6.396, 23.46], [5.258, 8.946, 21.125], [8.745, 5.076, 19.63], [7.04, 2.572, 21.033], [10.491, 6.304, 19.948], [3.483, 3.91, 25.226], [1.732, 2.615, 24.853], [8.586, 9.401, 16.49], [6.919, 1.09, 19.205], [6.106, 10.024, 17.267], [1.16, 9.668, 15.572], [3.356, 4.762, 16.307], [9.564, 3.511, 15.8], [9.332, 7.218, 15.305], [2.37, 5.899, 15.351], [10.466, 6.154, 17.742], [10.502, 2.462, 21.502], [7.493, 1.895, 16.876], [6.9, 7.178, 17.234], [8.665, 7.56, 19.37], [8.444, 2.197, 15.45], [10.788, 3.668, 17.894], [4.898, 2.359, 19.45], [5.853, 8.518, 16.512], [1.924, 7.56, 17.036], [4.827, 4.374, 15.542], [5.332, 5.024, 19.7], [10.356, 10.209, 16.592], [6.334, 8.662, 14.779], [4.958, 10.241, 19.63], [8.531, 8.888, 14.202], [7.438, 2.582, 14.134], [9.438, 0.621, 14.981]]}, "notes_on_the_results": {"known_limit": "Where our DFT code holds a lanthanide's 4f shell in the core, it uses pslibrary's PAW files with an added f projector. That projector was set by agreement with VASP, so a repeat in VASP isn't wholly independent. "}, "run_times": ["melt and quench of 2 cells with the learned potential PET-MAD, 64 runs (170 atoms): 4,188 to 8,327 s each on 4 vCPUs (AMD EPYC).", "r²SCAN relaxation in our DFT code, 128 runs (170 atoms): 178 to 1,289 s each on 16 vCPUs (AMD EPYC, Intel Xeon).", "HSE06 single point in our DFT code, 4 runs (170 atoms): 519 to 1,327 s each on 16 vCPUs (AMD EPYC, Intel Xeon)."]}